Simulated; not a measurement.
{"formula": "Cu2CdSnS4", "space_group": "Pmn2_1", "property": "point defect", "of": {"defect": "Cu vacancy"}, "method": {"name": "r²SCAN supercell at one k-point, searched from several starting structures in PBEsol, corrected for its size, and set against HSE06's band edges", "program": "VASP 6.6.1, with our DFT code for the band edges and the permittivity, and pydefect 0.10.1 for the correction"}, "notes": ["The remaining notes are on the crystal's structure and ground state.", "r²SCAN puts Cu's and Ag's filled d levels too high, so such a compound's gap is typically 0.6 to 1.1 eV too narrow, and can close."], "caution": "Some of these results are doubtful; see the notes after them.", "values": {"host_band_gap_eV": 1.13, "stable_charges": [0, -1], "transition_levels": [{"charges": "0/-1", "above_valence_band_eV": 0.07, "below_conduction_band_eV": 1.06, "kind": "shallow acceptor"}], "formation_energy_with_fermi_level_at_valence_band_top_eV": {"0": 1.04, "-1": 1.11}, "formation_energy_with_fermi_level_in_mid_gap_eV": 0.55, "growth_for_these_energies": {"favours_the_defect": "most", "chemical_potentials_from_elements_at_0_K_eV": {"Cu": -0.29}, "in_equilibrium_with": ["the phases into which the crystal would decompose, in its place", "solid CdS from the Materials Project", "solid SnS from the Materials Project", "solid Cu₃SnS₄ from Alexandria", "solid Cu₂CdSn₃S₈ from the Materials Project"]}, "opposite_growth": {"chemical_potentials_from_elements_at_0_K_eV": {"Cu": 0.0}, "in_equilibrium_with": ["the phases into which the crystal would decompose, in its place", "elemental Cu"], "adds_to_formation_energy_eV": 0.29}}, "structure": {"cell": {"a": 7.853, "b": 6.719, "c": 6.43}, "sites": [["Cu", "4b", 0.2504, 0.1677, 0], ["Cd", "2a", 0, 0.3335, 0.5015], ["Sn", "2a", 0, 0.6737, 0.9994], ["S", "2a", 0, 0.3235, 0.8981], ["S", "2a", 0, 0.6951, 0.3787], ["S", "4b", 0.257, 0.1477, 0.3573]], "relaxed_in": "r²SCAN", "starting_structure": "a guess, made by putting other elements into a known structure and scaling its cell"}, "ground_state": {"method": "r²SCAN", "program": "our DFT code", "energy_above_hull_meV_per_atom": 9, "magnetic_order": "none"}, "notes_on_the_results": {"notes": ["Charges from +1 to −1 were calculated, in a supercell of 64 atoms whose images lie 12.2 Å apart. There, at one mean-value k-point, away from Γ, VASP relaxed six defect structures with PBEsol, and then, with r²SCAN, the best at each charge that the defect held. A relaxation stops, often at its first step in the second functional, once it is predicted to gain under 4 meV more in the first or 8 meV in the second, and that gain is counted. One that runs out of steps may have up to 50 meV left. The size correction (after Kumagai and Oba) uses a static permittivity of 10.8 to 11.8 by axis, from our DFT code's perturbation theory with r²SCAN. That functional gives this crystal a direct gap of only 0.33 eV, so the permittivity is a rough one, from a coarse k-mesh that avoids the points of high symmetry.", "Aligned by the mean electrostatic potential, HSE06's valence-band top lies 0.66 eV below r²SCAN's, and its conduction-band bottom 0.13 eV above r²SCAN's, whose gap is 0.34 eV with the supercell's settings. These values leave out spin–orbit coupling, which narrows the ground state's gap by 0.02 eV. Unless it is said below, a deep level stays put while those edges move, so its depth changes by that edge's shift.", "The level (0/−1) is shallow: no deeper state of its hole was found by a search that began in PBEsol, and a hydrogen-like model with a calculated band mass of 0.66 free-electron masses binds it by roughly 0.072 eV.", "At a charge of −1, its 4 nearest S (at first 2.31 Å away) move by under 0.05 Å on average.", "These energies put the crystal 9 meV per atom above its competing phases of other formulas, which is within the functional's error, so it is taken as level with them, which narrows the chemical potentials' range or fixes them.", "With the Fermi level less than 0.02 eV below the conduction-band bottom its energy is below zero, so it would form until it had pushed the Fermi level back.", "Another form of this crystal is 3 meV per atom lower, so this one may be unstable to a distortion that this supercell can't hold."], "on_the_method": {"known_error": "This sort of defect wasn't checked systematically, but donors' levels deeper than 0.1 eV were 0.4 eV from measured ones on average, and anion vacancies' 0.6 eV; formation energies were 0.5 eV off for Schottky and Frenkel pairs, nearly all in halides, and a like calculation of neutral oxygen vacancies was 0.8 eV off."}}, "run_times": {"this_property": ["Our DFT code, r²SCAN single point (16 atoms, 36 k-points): 21 s on 4 vCPUs (Intel Xeon).", "Our DFT code, HSE06 single point with band energies (16 atoms, 54 k-points, bands at 1 k-point): 5.2 min on 16 vCPUs (Intel Xeon).", "Our DFT code, r²SCAN single point with band energies (16 atoms, 64 k-points, bands at 4 k-points): 25 s on 4 vCPUs (Intel Xeon).", "Our DFT code, r²SCAN DFPT permittivity and Born charges with their ground state (16 atoms, 36 k-points): 6.5 min on 16 vCPUs (Intel Xeon).", "Our DFT code, r²SCAN DFPT Γ-point phonons with their ground state (16 atoms, 36 k-points): 57 min on 16 vCPUs (Intel Xeon).", "pydefect, finite-size charge corrections, 5 runs: 2 to 3 s each on 4 vCPUs (AMD EPYC), summing to 14 s.", "Its runs, timed or not, include those on the perfect crystal, and any on an element, but not those behind its hull of competing phases."]}}